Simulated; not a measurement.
{"formula": "LaCo2Sn2", "space_group": "C2/m", "property": "relaxed structure and formation energy", "method": {"name": "r²SCAN", "program": "dft", "known_error": "On magnetic metals in our tests, it missed measured formation enthalpies by 0.08 eV per atom and volumes by 2% on average. Its competing phases and elements may have used any of our builds. Put on one zero, their energies agreed within 0.13 meV per atom in nine of ten, but about one magnetic run in fifty ended in another state."}, "notes": ["A learned potential took the relaxation's first steps, and DFT finished it. No distortion of lower symmetry was looked for, except any that an order of spins or orbitals brings, so the crystal may be unstable against one.", "The values with spin–orbit coupling rest on a further run, with no atom moved and the spins started along c. All the others leave it out.", "The hull is built from a list of measured and predicted phases of these elements, in the same method. Most of those were relaxed by a learned potential and then loosely by DFT, which in a few left the potential's cell as it was.", "In our tests the cohesive energies of 22 transition metals missed by 0.4 eV per atom on average, and a compound carries its elements' errors in proportion.", "The states at the Fermi level are averaged over about 0.1 eV.", "A label such as Co1 counts that element's sites, in the structure's order.", "The formation energy is relative to double hcp La, ferromagnetic fcc Co (lower in r²SCAN than its usual form) and grey Sn.", "r²SCAN puts the magnetic metals Cr, Fe and Co too low in energy beside many of their compounds, so one that has been made can seem unstable, most of all where that element is among its competing phases. In our tests, the formation energies of CoSb, Co₂P, Zr₂Co, HfCo₂, FeGe, FeSi and Cr₃Si lay about 0.1 to 0.2 eV per atom above measured ones, but those of Pt's alloys with Cr or Fe (CrPt₃, FePt, FePt₃ and Fe₃Pt) lay about as far below. r²SCAN puts grey tin, the reference for Sn, about 0.1 eV per atom too far below white tin, the metal (against the real difference in Mehl et al., arXiv:2010.07168). So a metal's formation energy can be about 0.1 eV too high for each Sn atom, as our fit to measured intermetallics also finds, with a wide scatter. That changes its energy above the hull only where elemental Sn is a competing phase.", "r²SCAN can give a metal moments that are too large, or that the real one lacks, and can choose the wrong order."], "values": {"formation_energy_eV_per_atom": -0.3, "energy_above_hull_meV_per_atom": 136, "cohesive_energy_eV_per_atom": 4.28, "band_gap_eV": 0.0, "states_at_fermi_level_per_eV_per_atom": 0.52, "unenhanced_sommerfeld_coefficient_mJ_per_K2_per_mol_of_atoms": 1.22, "density_g_per_cm3": 7.78, "volume_Å3_per_atom": 21.09, "magnetic_order": "antiferromagnetic", "kind_of_order_is_decided_in_this_method": true, "net_moment_μB_per_formula_unit": 0.0, "formation_energy_with_spin_orbit_eV_per_atom": -0.301, "band_gap_with_spin_orbit_eV": 0.0, "states_at_fermi_level_with_spin_orbit_per_eV_per_atom": 0.52, "dimensions_of_bonding": 3, "is_polar": false, "nearest_neighbours_Å": {"Co–Sn": 2.58, "La–Co": 3.3}, "neighbours": {"La": "8 Co at 3.30 to 3.60 Å and 8 Sn at 3.41 to 3.48 Å [1 more Sn at 3.96 Å]", "Co1": "4 Sn (2 at 2.58 and 2 at 2.64 Å), 4 Co (1 at 2.77, 2 at 3.19 and 1 at 3.53 Å) and 4 La (2 at 3.30 and 2 at 3.60 Å)", "Co2": "5 Sn (1 at 2.59 and 4 at 2.62 Å) and 4 La (1 at 3.39, 2 at 3.41 and 1 at 3.45 Å)", "Sn1": "4 Co at 2.62 Å, 4 Sn (1 at 3.13, 2 at 3.16 and 1 at 3.17 Å) and 4 La (2 at 3.47 and 2 at 3.48 Å) [distorted cuboctahedron]", "Sn2": "5 Co (2 at 2.58, 1 at 2.59 and 2 at 2.64 Å) and 4 La (3 at 3.41 and 1 at 3.42 Å) [1 more La at 3.96 Å]"}, "lowest_mixture_of_other_formulas": [{"formula": "Co", "share_of_atoms": 0.4}, {"formula": "La3Sn5", "space_group": "Fdd2", "share_of_atoms": 0.32, "formation_energy_eV_per_atom": -0.801, "structure_is_by_analogy": true}, {"formula": "La2Sn5", "space_group": "Cmmm", "share_of_atoms": 0.28, "formation_energy_eV_per_atom": -0.641, "structure_is_from": "the Materials Project"}], "energy_above_that_mixture_meV_per_atom": 136}, "structure": {"cell": {"a": 6.33, "b": 6.301, "c": 10.582, "beta": 91.7}, "sites": [["La", "4i", 0.2404, 0, 0.2481], ["Co", "4g", 0, 0.22, 0], ["Co", "4i", 0.2586, 0, 0.6298], ["Sn", "4h", 0, 0.2482, 0.5], ["Sn", "4i", 0.2665, 0, 0.8743]], "relaxed_in": "r²SCAN", "before_relaxation": {"source": "a calculated one from the Alexandria database", "space_group": "P2_1/m", "cell": {"a": 4.586, "b": 4.417, "c": 10.11, "beta": 95.72}, "sites": [["La", "2e", 0.2081, 0.25, 0.2436], ["Co", "2e", 0.2884, 0.25, 0.6329], ["Co", "2e", 0.8661, 0.25, 0.0051], ["Sn", "2e", 0.3287, 0.25, 0.885], ["Sn", "2e", 0.7568, 0.25, 0.5009]]}}, "notes_on_the_results": {"notes": ["The crystal's relaxation began in space group P2_1/m with 10 atoms in the primitive cell, and didn't keep that symmetry.", "Another structure of this formula, one built by analogy with a form of LaCo₂Ge₂, in space group I4/mmm, lies 6 meV per atom below the crystal. That structure has a formation energy of −0.305 eV per atom and 21.4 Å³ per atom, and is listed with 5 atoms in its primitive cell. On its own mesh of k-points, that structure's gap is zero in r²SCAN."]}, "run_times": {"relaxation_and_ground_state": ["The learned potential PET-OMat, first guess at the structure, which DFT may not use (10 atoms): 10 s on 4 vCPUs (AMD EPYC).", "r²SCAN single point, 2 runs (10 atoms): 29 s (50 k-points, spin-polarised) and 35 s (240 k-points, light settings) on 4 vCPUs (Intel Xeon).", "r²SCAN single point, 47 runs (spin-polarised): from 14 s (10 atoms, 240 k-points, light settings) to 2.2 min (20 atoms, 120 k-points, light settings) on 16 vCPUs, summing to 28 min.", "r²SCAN relaxation, 9 runs (spin-polarised): from 34 s (10 atoms, 196 k-points, 6 steps) to 3.5 min (20 atoms, 120 k-points, 9 steps) on 16 vCPUs (Intel Xeon), summing to 18 min.", "r²SCAN single point (10 atoms, 240 k-points, spin-polarised, light settings): 6.9 min on 16 vCPUs (Intel Xeon).", "r²SCAN single point with band energies (20 atoms, 240 k-points, bands at 329 k-points, spin-polarised): 4.6 min on 16 vCPUs (Intel Xeon).", "r²SCAN single point with density of states (20 atoms, 60 k-points, 480-point k-mesh for the density of states, spin-polarised): 1.9 min on 16 vCPUs (Intel Xeon).", "r²SCAN+SOC single point with density of states (20 atoms, 60 k-points, 480-point k-mesh for the density of states): 8.3 min on 16 vCPUs (Intel Xeon).", "Together these used 18 vCPU-hours."]}}